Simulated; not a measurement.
{"formula": "LaZr2Rh2", "space_group": "I4/mmm", "property": "electric field gradients and quadrupole couplings", "method": {"name": "r²SCAN", "program": "dft", "known_error": "In our tests on 74 crystals, 83 quadrupole couplings of various elements lay typically 10% from the measured ones, and within 25% four times in five, though small ones can be far off."}, "notes": ["The gradients are for atoms at rest. Vzz is the tensor's principal value of largest size. A coupling is the size of eQVzz/h, for the isotope's tabulated quadrupole moment Q (Stone, IAEA, INDC(NDS)-0833, 2021)."], "caution": "Some of these results are doubtful; see the notes after them.", "structure": {"cell": {"a": 4.569, "c": 10.866}, "sites": [["La", "2a", 0, 0, 0], ["Zr", "4d", 0, 0.5, 0.25], ["Rh", "4e", 0, 0, 0.3777]], "relaxed_in": "r²SCAN", "starting_structure": "a calculated one from the Alexandria database"}, "values": {"sites": {"La": {"Vzz_1e21_V_per_m2": 6.34, "asymmetry": 0.0, "Vzz_axis": "along c", "isotope": "139La", "quadrupole_coupling_size_MHz": 31.6, "highest_NQR_line_MHz": 6.76}, "Zr": {"Vzz_1e21_V_per_m2": 9.52, "asymmetry": 0.0, "isotope": "91Zr", "quadrupole_coupling_size_MHz": 40.5, "highest_NQR_line_MHz": 12.2}, "Rh": {"Vzz_1e21_V_per_m2": -8.65, "asymmetry": 0.0}}}, "ground_state": {"method": "r²SCAN", "program": "dft", "energy_above_hull_meV_per_atom": 52, "magnetic_order": "none"}, "notes_on_the_results": {"notes": ["At Zr and Rh, a coarser mesh of k-points may change the gradient by up to a quarter, or by 0.04 × 10²¹ V/m² where it is small."]}, "run_times": {"this_property": ["r²SCAN single point with electric field gradients (5 atoms, 3,888 k-points): 12 s on 16 vCPUs (AMD EPYC).", "r²SCAN single point with electric field gradients (5 atoms, 1,600 k-points): 18 s on 4 vCPUs (AMD EPYC).", "Together these used 4.4 vCPU-minutes."]}}